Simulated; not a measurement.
{"formula": "Cr2FeIr8", "space_group": "C2/m", "property": "relaxed structure and formation energy", "method": {"name": "r²SCAN", "program": "dft", "known_error": "On magnetic metals in our tests, it missed measured formation enthalpies by 0.08 eV per atom and volumes by 2% on average. Its competing phases and elements may have used any of our builds. Put on one zero, their energies agreed within 0.13 meV per atom in nine of ten, but about one magnetic run in fifty ended in another state."}, "notes": ["A learned potential took the relaxation's first steps, and DFT finished it. No distortion of lower symmetry was looked for, except any that an order of spins or orbitals brings, so the crystal may be unstable against one.", "The values with spin–orbit coupling rest on a further run, with no atom moved and the spins started along c. All the others leave it out.", "The hull is built from a list of measured and predicted phases of these elements, in the same method. Most of those were relaxed by a learned potential and then loosely by DFT, which in a few left the potential's cell as it was.", "In our tests the cohesive energies of 22 transition metals missed by 0.4 eV per atom on average, and a compound carries its elements' errors in proportion.", "The states at the Fermi level are averaged over about 0.1 eV.", "A label such as Ir1 counts that element's sites, in the structure's order.", "The formation energy is relative to antiferromagnetic bcc Cr, ferromagnetic bcc Fe and fcc Ir.", "Our list of phases has no other structure of this formula, so none was compared.", "r²SCAN puts the magnetic metals Cr, Fe and Co too low in energy beside many of their compounds, so one that has been made can seem unstable, most of all where that element is among its competing phases. In our tests, the formation energies of CoSb, Co₂P, Zr₂Co, HfCo₂, FeGe, FeSi and Cr₃Si lay about 0.1 to 0.2 eV per atom above measured ones, but those of Pt's alloys with Cr or Fe (CrPt₃, FePt, FePt₃ and Fe₃Pt) lay about as far below.", "r²SCAN can give a metal moments that are too large, or that the real one lacks, and can choose the wrong order."], "values": {"formation_energy_eV_per_atom": -0.157, "energy_above_hull_meV_per_atom": 64, "cohesive_energy_eV_per_atom": 6.4, "band_gap_eV": 0.0, "states_at_fermi_level_per_eV_per_atom": 0.76, "unenhanced_sommerfeld_coefficient_mJ_per_K2_per_mol_of_atoms": 1.8, "density_g_per_cm3": 18.59, "volume_Å3_per_atom": 13.78, "magnetic_order": "antiferromagnetic", "kind_of_order_is_decided_in_this_method": true, "net_moment_μB_per_formula_unit": 0.0, "formation_energy_with_spin_orbit_eV_per_atom": -0.161, "band_gap_with_spin_orbit_eV": 0.0, "states_at_fermi_level_with_spin_orbit_per_eV_per_atom": 0.76, "dimensions_of_bonding": 3, "is_polar": false, "nearest_neighbours_Å": {"Cr–Ir": 2.62, "Ir–Ir": 2.67, "Fe–Ir": 2.69}, "neighbours": {"Cr": "10 Ir at 2.62 to 2.71 Å and 2 Cr at 2.71 Å [cuboctahedron]", "Fe": "12 Ir (2 at 2.69, 6 at 2.70 and 4 at 2.71 Å) [cuboctahedron]", "Ir1": "3 Cr (1 at 2.62 and 2 at 2.69 Å), 8 Ir at 2.67 to 2.78 Å and 1 Fe at 2.70 Å [cuboctahedron]", "Ir2": "3 Cr (1 at 2.66 and 2 at 2.68 Å), 8 Ir at 2.67 to 2.71 Å and 1 Fe at 2.69 Å [cuboctahedron]", "Ir3": "3 Cr (2 at 2.64 and 1 at 2.70 Å), 7 Ir (3 at 2.67, 1 at 2.70 and 3 at 2.71 Å) and 2 Fe at 2.71 Å [cuboctahedron]", "Ir4": "9 Ir at 2.68 to 2.72 Å, 2 Fe at 2.70 Å and 1 Cr at 2.71 Å [cuboctahedron]"}, "shortest_distances_of_other_pairs_Å": {"Cr–Fe": 3.75, "Fe–Fe": 3.81}, "lowest_mixture_of_other_formulas": [{"formula": "CrIr3", "space_group": "Pm-3m", "share_of_atoms": 0.636, "formation_energy_eV_per_atom": -0.249, "structure_is_from": "the Materials Project"}, {"formula": "CrIr7", "space_group": "Fm-3m", "share_of_atoms": 0.182, "formation_energy_eV_per_atom": -0.14, "structure_is_from": "Alexandria"}, {"formula": "FeIr", "space_group": "Pm-3m", "share_of_atoms": 0.182, "formation_energy_eV_per_atom": -0.2, "structure_is_by_analogy": true}], "energy_above_that_mixture_meV_per_atom": 64}, "structure": {"cell": {"a": 13.693, "b": 3.815, "c": 6.02, "beta": 105.36}, "sites": [["Cr", "4i", 0.27, 0, 0.3584], ["Fe", "2a", 0, 0, 0], ["Ir", "4i", 0.0944, 0, 0.4542], ["Ir", "4i", 0.1814, 0, 0.9073], ["Ir", "4i", 0.3619, 0, 0.8145], ["Ir", "4i", 0.4543, 0, 0.273]], "relaxed_in": "r²SCAN", "before_relaxation": {"source": "a calculated one from the Alexandria database", "space_group": "C2/m", "cell": {"a": 13.735, "b": 3.816, "c": 6.038, "beta": 105.28}, "sites": [["Cr", "4i", 0.2712, 0, 0.3564], ["Fe", "2a", 0, 0, 0], ["Ir", "4i", 0.0976, 0, 0.4576], ["Ir", "4i", 0.1819, 0, 0.9055], ["Ir", "4i", 0.3594, 0, 0.8071], ["Ir", "4i", 0.4548, 0, 0.2702]]}}, "run_times": {"relaxation_and_ground_state": ["The learned potential PET-OMat, first guess at the structure, which DFT may not use (11 atoms): 7 s on 4 vCPUs (Intel Xeon).", "r²SCAN single point, 2 runs (11 atoms): 21 s (225 k-points, light settings) and 25 s (72 k-points, spin-polarised) on 4 vCPUs (Intel Xeon).", "r²SCAN single point, 19 runs (spin-polarised): from 7 s (11 atoms, 240 k-points, light settings) to 80 s (22 atoms, 144 k-points, light settings) on 16 vCPUs, summing to 8.1 min.", "r²SCAN relaxation, 3 runs (spin-polarised): from 35 s (11 atoms, 280 k-points, 7 steps) to 82 s (22 atoms, 294 k-points, 4 steps) on 16 vCPUs, summing to 3.0 min.", "r²SCAN single point with band energies (22 atoms, 294 k-points, bands at 218 k-points, spin-polarised): 72 s on 16 vCPUs (AMD EPYC).", "r²SCAN single point with density of states (22 atoms, 70 k-points, 560-point k-mesh for the density of states, spin-polarised): 65 s on 16 vCPUs (Intel Xeon).", "r²SCAN+SOC single point with density of states (22 atoms, 70 k-points, 560-point k-mesh for the density of states): 4.8 min on 16 vCPUs (Intel Xeon).", "Together these used 4.9 vCPU-hours."]}}